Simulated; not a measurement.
{"formula": "TlSrSCl", "space_group": "R3m", "property": "refractive index and optical absorption", "method": {"name": "r²SCAN+rVV10 by independent particles, moved to HSE06's gap, without excitons, local fields, phonons or spin–orbit coupling", "program": "dft", "known_error": "In our tests on 54 crystals with direct gaps over 1.2 eV, it missed the refractive index measured below the gap by 3% on average, while Abbe numbers were about a quarter too high, and absorption near the edge was often only half the measured."}, "notes": ["Local fields would lower the index and the absorption most for light polarised perpendicular to its layers. In our tests on four layered semiconductors, that index less the one within the layers was 0.2 to 0.6 too high, so a large birefringence may be half the real one, and a small one many times too small or of the wrong sign. If p, d or f levels of Tl form a band edge, spin–orbit coupling mixes them, which can shrink the spread between polarisations.", "The onsets share the error of HSE06's gap. In our tests on 150 semiconductors to which it gave 1 to 4 eV, HSE06 missed the measured gap by 0.3 eV on average, and was up to about 1 eV too narrow in ionic ones.", "In our tests on five halides of Tl or Pb, HSE06's gap with the coupling was 0.4 to 1.0 eV narrower than the measured one.", "Coordinates of k are in the reciprocal axes of the conventional cell.", "The remaining notes are on the crystal's structure and ground state.", "Without spin–orbit coupling, the gap in r²SCAN+rVV10 of a halide of Tl or Pb is typically about 10% too narrow.", "With spin–orbit coupling a gap in r²SCAN+rVV10 is usually too narrow, so it needn't be nearer the real one than the gap without."], "caution": "Some of these results are doubtful; see the notes after them.", "values": {"refractive_index_at_long_wavelengths": 2.13, "electronic_permittivity": 4.53, "refractive_index_at_589_nm": 2.23, "refractive_index_at_589_nm_by_polarisation": {"across c": 2.24, "along c": 2.22}, "birefringence_at_long_wavelengths": 0.011, "birefringence_at_589_nm": 0.019, "abbe_number": 15, "onset_of_direct_absorption_at_1_per_μm_eV": 3.74, "onset_above_band_gap_eV": 0.2, "onset_of_direct_absorption_at_10_per_μm_eV": 4.11, "direct_absorption_at_589_nm_per_μm": 0, "efficiency_of_an_ideal_solar_cell_0.5_μm_thick_by_direct_absorption_percent": 0.6}, "structure": {"cell": {"a": 4.251, "c": 23.208}, "sites": [["Tl", "3a", 0, 0, 0], ["Sr", "3a", 0, 0, 0.1876], ["S", "3a", 0, 0, 0.5901], ["Cl", "3a", 0, 0, 0.7847]], "relaxed_in": "r²SCAN+rVV10", "starting_structure": "a calculated one from the Alexandria database"}, "ground_state": {"method": "r²SCAN+rVV10", "program": "dft", "energy_above_hull_meV_per_atom": 38, "magnetic_order": "none"}, "notes_on_the_results": {"notes": ["Every transition is moved up by 0.40 eV, which makes the least direct gap 3.54 eV, as in HSE06. That is also its band gap.", "The transition across r²SCAN+rVV10's least direct gap, at the zone-boundary point k = (0, 0, 1.5), is allowed: its Kane energy 2|p|²/m is 1.84 eV, as a mean over polarisations (0.00 across c and 5.5 along c).", "Some polarisation reaches 1 per μm at 3.56 eV, and at 4.06 eV all of them do, a spread of 0.49 eV. By axis, it is first reached at 4.06 eV across c and 3.56 eV along c.", "Up to 11 eV, the mean ε₂, smoothed by 0.1 eV, has peaks of 10 at 5.2 eV, 8.7 at 6.3 eV and 3.6 at 8.3 eV.", "Spin–orbit coupling, which is left out, narrows the least direct gap by 0.13 eV, and may move the onsets by as much."]}, "run_times": {"this_property": ["HSE06 single point with band energies (4 atoms, 49 k-points, bands at 3 k-points): 11 s on 16 vCPUs (AMD EPYC).", "r²SCAN+rVV10 single point with independent-particle optics (4 atoms, 196 k-points, 45 bands, k·p interpolation between the k-points): 28 s on 4 vCPUs (AMD EPYC).", "r²SCAN+rVV10 single point with independent-particle optics (4 atoms, 196 k-points, 1 k-point for the optics, 15 empty bands): 15 s on 4 vCPUs (AMD EPYC).", "Together these used 5.8 vCPU-minutes."]}}